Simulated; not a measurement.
{"formula": "La2N", "space_group": "P-3m1", "property": "plasma frequency and Fermi velocity", "method": {"name": "r²SCAN+rVV10", "program": "The DFT code and BoltzTraP2 26.3.1", "known_error": "In our tests on 28 metals, its plasma frequencies missed the measured ones by 13% in the median and were mostly too high, most of all in the magnets Fe and FeSn, at 1.7 and 2.6 times the measured."}, "notes": ["BoltzTraP2 interpolated the bands from 2626 irreducible k-points. The sums over the Fermi surface are at 300 K, without spin–orbit coupling, averaged over magnetic domains. The plasma frequency is Drude's, unscreened. All electrons are taken to have one mean free path λ, which isn't calculated. Correlations that make electrons heavier are left out.", "These are the figures of the magnetic order that is given, and can change much with that order."], "caution": "The crystal's structure or ground state is in some doubt; see the notes after the results.", "values": {"plasma_frequency_eV": 2.43, "rms_fermi_velocity_1e5_m_per_s": 2.71, "resistivity_times_mean_free_path_1e-16_ohm_m2": 23.9, "lowest_plasma_frequency_eV": 2.02, "highest_plasma_frequency_eV": 2.61, "resistivity_times_mean_free_path_along_best_axis_1e-16_ohm_m2": 20.8, "resistivity_times_mean_free_path_along_worst_axis_1e-16_ohm_m2": 34.2}, "structure": {"cell": {"a": 3.698, "c": 6.573}, "sites": [["La", "2d", "1/3", "2/3", 0.2146], ["N", "1a", 0, 0, 0]], "relaxed_in": "r²SCAN+rVV10", "starting_structure": "a calculated one from the Alexandria database"}, "ground_state": {"method": "r²SCAN+rVV10", "program": "dft", "energy_above_hull_meV_per_atom": 45, "magnetic_order": "antiferromagnetic"}, "notes_on_the_results": {"notes": ["The plasma frequency is 2.61 eV in the ab plane and 2.02 along c, with a root mean square of 2.43. On their own k-mesh, these sums have 0.80 states per eV and atom at the Fermi level.", "The resistivity times λ is 20.8 × 10⁻¹⁶ Ω m² in the ab plane and 34.2 along c, with a harmonic mean of 23.9.", "The remaining notes are on the crystal's structure and ground state.", "Another structure of this formula, one from Alexandria in space group R-3m, lies 18 meV per atom below the crystal.", "Only some starts reach its moments, and DFT often gives such a metal moments that the real one lacks, so this one's may not be real.", "In its magnetic order, a distortion strains the crystal by up to 0.9% and shifts atoms by up to 0.03 Å, which is averaged out in the structure that is given."]}, "run_times": {"this_property": ["r²SCAN+rVV10 single point with band energies, 8 runs (6 atoms, 1,620 k-points, spin-polarised): from 40 s (bands at 320 k-points) to 71 s (bands at 360 k-points) on 16 vCPUs, summing to 6.9 min.", "BoltzTraP2, band interpolation and Boltzmann transport, 4 runs (6 atoms, 12 bands): from 3 s (130 irreducible k-points) to 40 s (2,626 irreducible k-points) on 4 vCPUs (Intel Xeon), summing to 54 s.", "Together these used 1.9 vCPU-hours."]}}